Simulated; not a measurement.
{"formula": "GdCuOSe", "space_group": "P4/nmm", "property": "band gap", "method": {"name": "HSE06, without phonons or spin–orbit coupling", "program": "dft", "known_error": "In our tests on 80 compounds of Cu or Ag, HSE06 missed the measured gap by 0.35 eV on average, and was usually too narrow."}, "notes": ["HSE06 with spin–orbit coupling isn't set up here for magnets.", "The remaining notes are on the crystal's structure and ground state.", "r²SCAN can choose the wrong magnetic order, or give one to a crystal that really has none."], "values": {"band_gap_eV": 2.45, "gap_type": "direct", "valence_top_at": "Γ", "conduction_bottom_at": "Γ", "least_direct_gap_eV": 2.45, "band_gap_with_spin_orbit_eV": null}, "structure": {"origin_choice": 2, "cell": {"a": 3.909, "c": 8.742}, "sites": [["Gd", "2c", 0.25, 0.25, 0.3677], ["Cu", "2a", 0.75, 0.25, 0], ["O", "2b", 0.75, 0.25, 0.5], ["Se", "2c", 0.25, 0.25, 0.8215]], "relaxed_in": "r²SCAN", "starting_structure": "a calculated one from the Materials Project"}, "ground_state": {"method": "r²SCAN", "program": "dft", "energy_above_hull_meV_per_atom": 0, "band_gap_eV": 1.76, "magnetic_order": "antiferromagnetic"}, "run_times": {"this_property": ["HSE06 single point with band energies (8 atoms, 64 k-points, bands at 2 k-points, spin-polarised): 48 s on 16 vCPUs (AMD EPYC)."]}}